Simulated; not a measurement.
{"series": "recombinative desorption, as the reaction changes (crystal: Si; face: (001)-2×1; cover of the other sites: H; site: the two atoms of one dimer; a guest atom: with one P atom in the nearest like top site that isn't bonded to the site)", "what_changes": "the reaction", "about": "These values are gathered from the members' own records, and the series may have further members that aren't given here. A pair of members is compared in the methods that have both. The methods disagree on it if two put it in opposite orders, each by more than any stated margin, and it's otherwise too close to tell if one is within that margin. Signs are counted likewise. A percentage is null where the mean size is within the margin. Agreement between methods doesn't show that they're right.", "quantities": [{"quantity": "the largest rise on the whole way from the reactants to the products, any desorption included, in eV", "methods_and_checks": ["Plane-wave PAW DFT on slabs in the DFT code, with no zero-point terms. A learned potential proposed the structures, r²SCAN+rVV10 converged them, and any other method is a single point on those. This sort of step missed our check against measurements. Against 6 measured barriers to the desorption of H₂ from Si, Ge and diamond, and of HCl and HBr from Ge, with zero-point terms added and the lowest of our mechanisms for each, r²SCAN+rVV10 was off by 0.33 eV on average (15% of their mean size), and too high in 4. On the same structures the error was 0.34 eV (15%) in HSE06-D3(BJ), 0.43 eV (19%) in rev-vdW-DF2, 0.49 eV (21%) in RPBE. Of 8 differences over 0.3 eV between those cases, r²SCAN+rVV10 had the right sign in 8, and was off by 0.63 eV (39%) on average. Most of the references rest on desorption peaks with an assumed prefactor, and are uncertain by about 15%. The largest misses, on diamond, are each for one mechanism. RPBE has no dispersion term, so can put a state that dispersion binds, as it does a large adsorbed molecule, far too high. The methods' agreement is therefore also counted without it."], "members": [{"member": "Cl* + H* → HCl(g), at the two atoms of one dimer (Si–Cl and Si–H)", "note": "No saddle was found. Its own record lists a doubt. In one of its states a bare dimer is flat, and the methods disagree on what that costs.", "r²SCAN+rVV10": 3.04, "HSE06-D3(BJ)": 2.99, "rev-vdW-DF2": 2.79, "RPBE": 2.65}, {"member": "H* + H* → H₂(g), at the two atoms of one dimer (Si–H and Si–H)", "r²SCAN+rVV10": 2.68, "HSE06-D3(BJ)": 2.64, "rev-vdW-DF2": 2.51, "RPBE": 2.53}], "agreement": {"margin": 0.03, "all methods but RPBE": {"on_each_member's_sign": {"agree": 2, "disagree": 0}, "on_each_pair's_order": {"agree": 1, "disagree": 0}}, "all methods": {"on_each_member's_sign": {"agree": 2, "disagree": 0}, "on_each_pair's_order": {"agree": 1, "disagree": 0}}, "HSE06-D3(BJ) against r²SCAN+rVV10": {"on_each_member's_sign": {"agree": 2, "disagree": 0}, "on_each_pair's_order": {"agree": 1, "disagree": 0}, "mean_difference": -0.045, "mean_absolute_difference_as_percent_of_the_mean_size": 1.6, "mean_absolute_difference_in_changes_between_members_as_percent_of_their_mean_size": 2.8}, "rev-vdW-DF2 against r²SCAN+rVV10": {"on_each_member's_sign": {"agree": 2, "disagree": 0}, "on_each_pair's_order": {"agree": 1, "disagree": 0}, "mean_difference": -0.21, "mean_absolute_difference_as_percent_of_the_mean_size": 7.3, "mean_absolute_difference_in_changes_between_members_as_percent_of_their_mean_size": 22.2}, "RPBE against r²SCAN+rVV10": {"on_each_member's_sign": {"agree": 2, "disagree": 0}, "on_each_pair's_order": {"agree": 1, "disagree": 0}, "mean_difference": -0.27, "mean_absolute_difference_as_percent_of_the_mean_size": 9.4, "mean_absolute_difference_in_changes_between_members_as_percent_of_their_mean_size": 66.7}}}, {"quantity": "the reaction energy, in eV", "methods_and_checks": ["Plane-wave PAW DFT on slabs in the DFT code, with no zero-point terms. A learned potential proposed the structures, r²SCAN+rVV10 converged them, and any other method is a single point on those. This sort of step missed our check against measurements. Against 6 measured barriers to the desorption of H₂ from Si, Ge and diamond, and of HCl and HBr from Ge, with zero-point terms added and the lowest of our mechanisms for each, r²SCAN+rVV10 was off by 0.33 eV on average (15% of their mean size), and too high in 4. On the same structures the error was 0.34 eV (15%) in HSE06-D3(BJ), 0.43 eV (19%) in rev-vdW-DF2, 0.49 eV (21%) in RPBE. Of 8 differences over 0.3 eV between those cases, r²SCAN+rVV10 had the right sign in 8, and was off by 0.63 eV (39%) on average. Most of the references rest on desorption peaks with an assumed prefactor, and are uncertain by about 15%. The largest misses, on diamond, are each for one mechanism. RPBE has no dispersion term, so can put a state that dispersion binds, as it does a large adsorbed molecule, far too high. The methods' agreement is therefore also counted without it."], "members": [{"member": "Cl* + H* → HCl(g), at the two atoms of one dimer (Si–Cl and Si–H)", "note": "Its own record lists a doubt. In one of its states a bare dimer is flat, and the methods disagree on what that costs.", "r²SCAN+rVV10": 3.04, "HSE06-D3(BJ)": 2.99, "rev-vdW-DF2": 2.79, "RPBE": 2.49}, {"member": "H* + H* → H₂(g), at the two atoms of one dimer (Si–H and Si–H)", "r²SCAN+rVV10": 2.2, "HSE06-D3(BJ)": 2.18, "rev-vdW-DF2": 1.95, "RPBE": 1.84}], "agreement": {"margin": 0.03, "all methods but RPBE": {"on_each_member's_sign": {"agree": 2, "disagree": 0}, "on_each_pair's_order": {"agree": 1, "disagree": 0}}, "all methods": {"on_each_member's_sign": {"agree": 2, "disagree": 0}, "on_each_pair's_order": {"agree": 1, "disagree": 0}}, "HSE06-D3(BJ) against r²SCAN+rVV10": {"on_each_member's_sign": {"agree": 2, "disagree": 0}, "on_each_pair's_order": {"agree": 1, "disagree": 0}, "mean_difference": -0.035, "mean_absolute_difference_as_percent_of_the_mean_size": 1.3, "mean_absolute_difference_in_changes_between_members_as_percent_of_their_mean_size": 3.6}, "rev-vdW-DF2 against r²SCAN+rVV10": {"on_each_member's_sign": {"agree": 2, "disagree": 0}, "on_each_pair's_order": {"agree": 1, "disagree": 0}, "mean_difference": -0.25, "mean_absolute_difference_as_percent_of_the_mean_size": 9.5, "mean_absolute_difference_in_changes_between_members_as_percent_of_their_mean_size": 0.0}, "RPBE against r²SCAN+rVV10": {"on_each_member's_sign": {"agree": 2, "disagree": 0}, "on_each_pair's_order": {"agree": 1, "disagree": 0}, "mean_difference": -0.455, "mean_absolute_difference_as_percent_of_the_mean_size": 17.4, "mean_absolute_difference_in_changes_between_members_as_percent_of_their_mean_size": 22.6}}}]}